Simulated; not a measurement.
{"formula": "La4N2TeSe2", "space_group": "C2/m", "property": "band gap under pressure", "method": {"name": "r²SCAN+rVV10, from cells of slightly less and more volume with the shape and atoms relaxed, at 0 K", "program": "dft", "known_error": "In our tests of r²SCAN on nine mostly stiff crystals without moments, the gap's dE/d ln V was on average 1.0 eV from the measured one and its dE/dP 7 meV per GPa, though a soft crystal's error per GPa can be many times that."}, "notes": ["The slopes leave out spin–orbit coupling, which can change them.", "The remaining notes are on the crystal's structure and ground state.", "The gap in r²SCAN+rVV10 is typically 20 to 30% too narrow, by our tests."], "values": {"gap_slope_with_pressure_meV_per_GPa": -46.5, "gap_slope_with_log_volume_eV": 1.76, "least_direct_gap_slope_with_log_volume_eV": 3.05, "hydrostatic_bulk_modulus_GPa": 37.8}, "structure": {"cell": {"a": 16.632, "b": 4.073, "c": 8.637, "beta": 119.39}, "sites": [["La", "4i", 0.2297, 0, 0.3081], ["La", "4i", 0.474, 0, 0.6875], ["N", "4i", 0.3267, 0, 0.6183], ["Te", "2a", 0, 0, 0], ["Se", "4i", 0.117, 0, 0.6704]], "relaxed_in": "r²SCAN+rVV10", "starting_structure": "a calculated one from the Alexandria database"}, "ground_state": {"method": "r²SCAN+rVV10", "program": "dft", "energy_above_hull_meV_per_atom": 102, "band_gap_eV": 1.22, "band_gap_with_spin_orbit_eV": 1.18, "magnetic_order": "none"}, "notes_on_the_results": {"notes": ["With 2% less and more volume (steps of 0.02 in ln V), and the shape and atoms relaxed, the pressure changes by +0.76 and −0.75 GPa, which is a bulk modulus of 37.8 GPa. Each 1% of volume changes a by 0.02%, b by 0.21% and c by 0.68%, and the angles too.", "The r²SCAN+rVV10 gap changes by −35 meV when squeezed and by +36 meV when stretched, so dE/d ln V is 1.76 eV and dE/dP is −46.5 meV per GPa.", "The least direct gap changes by −62 meV when squeezed and by +60 meV when stretched, so its dE/d ln V is 3.05 eV and its dE/dP is −80.5 meV per GPa."]}, "run_times": {"this_property": ["r²SCAN+rVV10 relaxation in a fixed cell, 9 runs (9 atoms, 200 k-points): from 12 s (4 steps) to 29 s (5 steps) on 16 vCPUs (AMD EPYC), summing to 3.1 min.", "r²SCAN+rVV10 single point with band energies, 3 runs (9 atoms, 40 k-points, bands at 44 k-points): 15 to 17 s each on 4 vCPUs (AMD EPYC), summing to 48 s.", "Together these used 53 vCPU-minutes."]}}